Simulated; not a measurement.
{"formula": "TlCu2PdCl8", "space_group": "P-1", "property": "refractive index and optical absorption", "method": {"name": "r²SCAN+rVV10 by independent particles, moved to HSE06's gap, without excitons, local fields, phonons or spin–orbit coupling", "program": "dft", "known_error": "We have no test on magnets, and in our tests on 54 other crystals with direct gaps over 1.2 eV, it missed the refractive index measured below the gap by 3% on average."}, "notes": ["The onsets share the error of HSE06's gap. We have no test on such magnets, and in our tests on 44 magnetic insulators of 3d metals HSE06 missed the measured gap by 0.7 eV on average.", "The remaining notes are on the crystal's structure and ground state.", "r²SCAN binds monovalent Cu in halides too weakly against divalent Cu and the metal, by 0.3 to 0.5 eV for each Cu atom in our tests against measurement. So it makes the real CuCl, CuBr and CuI unstable, and halides with less Cu too stable.", "r²SCAN+rVV10 can choose the wrong magnetic order, or give one to a crystal that really has none."], "caution": "Some of these results are doubtful; see the notes after them.", "values": {"refractive_index_at_long_wavelengths": 2.76, "electronic_permittivity": 7.63, "refractive_index_at_589_nm": 2.48, "refractive_index_at_589_nm_by_polarisation": {"at 28° from b": 1.9, "at 37° from c": 2.54, "at 41° from a": 2.9}, "birefringence_at_long_wavelengths": 0.526, "birefringence_at_589_nm": 0.995, "abbe_number": null, "onset_of_direct_absorption_at_1_per_μm_eV": 0.9, "onset_above_band_gap_eV": 0.02, "onset_of_direct_absorption_at_10_per_μm_eV": 0.98, "direct_absorption_at_589_nm_per_μm": 23, "efficiency_of_an_ideal_solar_cell_0.5_μm_thick_by_direct_absorption_percent": 28.4}, "structure": {"cell": {"a": 5.883, "b": 6.668, "c": 7.374, "alpha": 94.93, "beta": 97.44, "gamma": 91.11}, "sites": [["Tl", "1a", 0, 0, 0], ["Cu", "2i", 0.4704, 0.4187, 0.3016], ["Pd", "1b", 0, 0, 0.5], ["Cl", "2i", 0.2279, 0.8623, 0.2892], ["Cl", "2i", 0.2379, 0.8628, 0.7337], ["Cl", "2i", 0.2711, 0.3719, 0.5387], ["Cl", "2i", 0.2662, 0.3309, 0.0332]], "relaxed_in": "r²SCAN+rVV10", "starting_structure": "a calculated one from the Alexandria database"}, "ground_state": {"method": "r²SCAN+rVV10", "program": "dft", "energy_above_hull_meV_per_atom": 96, "magnetic_order": "antiferromagnetic"}, "notes_on_the_results": {"notes": ["Every transition is moved up by 0.54 eV, which makes the least direct gap 0.90 eV, as in HSE06. The band gap in HSE06 is 0.88 eV, and without phonons nothing is absorbed between the two.", "The transition across r²SCAN+rVV10's least direct gap is weak: its Kane energy 2|p|²/m is 0.09 eV, as a mean over polarisations. No transition at that point up to 3.0 eV higher has a mean Kane energy of 1 eV. But absorption is strong just above that gap, so the transition across the least direct gap doesn't describe the edge.", "Some polarisation reaches 1 per μm at 0.90 eV, and at 0.98 eV all of them do, a spread of 0.08 eV. The first polarisation lies at 35° from c and the last at 23° from b, 86° apart.", "Up to 8 eV, the mean ε₂, smoothed by 0.1 eV, has peaks of 7.4 at 1.1 eV, 5.3 at 2.2 eV, 3.2 at 3.7 eV and 2.9 at 4.8 eV.", "Light of 589 nm lies above the direct gap, so the index there is the real part of a complex one, which we haven't tested and which can change fast with the wavelength. The mean index doesn't rise from 656 nm to 486, where it is 2.28 and 1.51, so it has no Abbe number.", "Sunlight (AM1.5G) offers 52.1 mA/cm² above the band gap of 0.88 eV, of which a film 500 nm thick on a mirror, with no reflection at its front, absorbs 52.0. With only the radiative loss of a perfect absorber with that gap, a film's efficiency would be 28.4%. That is as uncertain as the absorption near the edge.", "The shift exceeds the gap that it corrects, so the strength of the absorption near the edge is uncertain. Where that absorption is strong, the index is uncertain too, even at long wavelengths. In a magnet one shift for all transitions is crude, and those within an ion's own shell, which colour many such crystals, are missing. If p, d or f levels of Tl form a band edge, spin–orbit coupling mixes them, which can brighten a weak or forbidden transition, though not one that parity forbids, and can shrink the spread between polarisations.", "The remaining notes are on the crystal's structure and ground state.", "In r²SCAN+rVV10, a gap as narrow as this crystal's is often half the real one, or less."]}, "run_times": {"this_property": ["HSE06 single point with band energies (24 atoms, 18 k-points, bands at 7 k-points, spin-polarised): 3.1 min on 32 vCPUs (Intel Xeon).", "PBEsol+U single point (24 atoms, 6 k-points, spin-polarised): 19 s on 4 vCPUs (Intel Xeon).", "HSE06 single point (24 atoms, 18 k-points, spin-polarised): 2.5 min on 32 vCPUs (Intel Xeon).", "r²SCAN+rVV10 single point with independent-particle optics (24 atoms, 80 k-points, 40-point k-mesh for the optics, 240 bands, k·p interpolation between the k-points, spin-polarised): 3.3 min on 16 vCPUs (Intel Xeon).", "r²SCAN+rVV10 single point with independent-particle optics (24 atoms, 80 k-points, 1 k-point for the optics, 40 empty bands, spin-polarised): 2.7 min on 16 vCPUs (Intel Xeon).", "Together these used 4.6 vCPU-hours."]}}